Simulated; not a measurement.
{"formula": "ScHfZn6", "space_group": "Amm2", "property": "Bader charges", "method": {"name": "r²SCAN, with Bader's analysis of the density", "program": "our DFT code", "known_error": "In our tests on over 100 crystals, our DFT code's and VASP's mean charges of an element differed by 0.01 e in the median, and by about 0.3 e at most, in perchlorates, where our DFT code's match a calculation with all the electrons."}, "notes": ["Sites are numbered by element in the order of the structure's list, and are given only where an element's atoms differ by 0.05 e or more.", "A Bader charge is not an oxidation state: in a salt it's usually smaller, and in an alloy it also counts how the atoms share the space.", "Our own script averages the atoms' charges, and gives any maximum of the density on a bond between two like atoms of a non-metal or metalloid to those atoms.", "Electrons between the atoms, as in an electride, count as an atom's unless the density has a maximum there.", "The values leave out spin–orbit coupling."], "structure": {"cell": {"a": 4.277, "b": 6.168, "c": 9.644}, "sites": [["Sc", "2a", 0, 0, 0], ["Hf", "2b", 0.5, 0, 0.2806], ["Zn", "2a", 0, 0, 0.4672], ["Zn", "2b", 0.5, 0, 0.8094], ["Zn", "4d", 0, 0.212, 0.731], ["Zn", "4e", 0.5, 0.2136, 0.5494]], "relaxed_in": "r²SCAN", "starting_structure": "a calculated one from the Open Quantum Materials Database"}, "values": {"mean_charges_e": {"Sc": 1.48, "Hf": 1.35, "Zn": -0.47}, "charges_of_unlike_sites_e": {"Zn1": -0.39, "Zn2": -0.36, "Zn3": -0.52, "Zn4": -0.52}, "mean_basin_volumes_Å3": {"Sc": 11.4, "Hf": 15.6, "Zn": 16.7}}, "ground_state": {"method": "r²SCAN", "program": "our DFT code", "energy_above_hull_meV_per_atom": 15, "magnetic_order": "none"}, "run_times": {"this_property": ["Our DFT code, r²SCAN single point with Bader charges (8 atoms, 672 k-points): 56 s on 4 vCPUs (AMD EPYC)."]}}